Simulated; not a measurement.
{"formula": "Pd9In2Sn", "space_group": "P4/mmm", "property": "Mössbauer parameters", "of": {"nucleus": "119Sn"}, "method": {"name": "r²SCAN", "program": "dft", "known_error": "In our tests its isomer shifts missed 27 measured ones by 0.12 mm/s on average, and its splittings were typically a quarter off, and too large for tin(II)."}, "notes": ["The parameters are for atoms at rest. Velocities are for the γ ray of 23.87 keV. The splitting has the sign of eQVzz, for the excited level's tabulated quadrupole moment Q of −132 mb (Stone, IAEA, INDC(NDS)-0833, 2021).", "The isomer shift is against CaSnO₃ or SnO₂, from the density at the nucleus by a straight line that is fitted to the measured shifts of 27 sites. How well it ranks similar crystals hasn't been tested.", "Spin–orbit coupling is left out, which can move the gradients at and beside In and Sn. In our tests it moved some heavy elements' by next to nothing, and Bi's in Bi₂Se₃ by over half."], "structure": {"cell": {"a": 3.997, "c": 12.017}, "sites": [["Pd", "1a", 0, 0, 0], ["Pd", "2e", 0, 0.5, 0.5], ["Pd", "2g", 0, 0, 0.3321], ["Pd", "4i", 0, 0.5, 0.1654], ["In", "2h", 0.5, 0.5, 0.334], ["Sn", "1c", 0.5, 0.5, 0]], "relaxed_in": "r²SCAN", "starting_structure": "a calculated one from the Alexandria database"}, "values": {"sites": {"Sn": {"isomer_shift_mm_per_s": 1.66, "quadrupole_splitting_mm_per_s": 0.06, "Vzz_1e21_V_per_m2": -0.69, "asymmetry": 0, "Vzz_axis": "along c"}}}, "ground_state": {"method": "r²SCAN", "program": "dft", "energy_above_hull_meV_per_atom": 22, "magnetic_order": "none"}, "notes_on_the_results": {"notes": ["At Sn, a coarser mesh of k-points changes the quadrupole splitting by 0.01 mm/s.", "By Löwdin's projections, Sn's valence shell holds 1.39 s and 2.45 p electrons, of which the p orbital along the axis of Vzz holds 0.82 electrons, and the two across it 0.82 each on average. These counts move charge from anions to cations, so they compare only between sites with like neighbours, and to about 0.03 electron. In our tests an imbalance of under 0.2 electron followed the gradient poorly. In a few test crystals an s electron was worth about +3.6 mm/s of shift, and a p electron −0.4."]}, "run_times": {"this_property": ["r²SCAN single point with electric field gradients (12 atoms, 968 k-points): 13 s on 16 vCPUs (AMD EPYC).", "r²SCAN single point with electric field gradients (12 atoms, 486 k-points): 28 s on 4 vCPUs (AMD EPYC).", "r²SCAN single point (12 atoms, 486 k-points): 40 s on 4 vCPUs (AMD EPYC).", "Together these used 8.0 vCPU-minutes."]}}